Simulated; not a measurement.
{"formula": "Ce3FeInS7", "space_group": "P6_3", "property": "spontaneous polarisation and its reversal", "method": {"name": "r²SCAN, with a search for a non-polar structure from which the Berry phase could be followed, at 0 K", "program": "The DFT code, with our own scripts for that search", "known_error": "The search can miss a real ferroelectric, as in our tests it did NaNO₂, which reverses by turning its groups."}, "notes": ["The remaining notes are on the crystal's structure and ground state.", "r²SCAN leaves the 4f electron of trivalent Ce at the Fermi level, which can make an insulator a metal. A partly filled 4f shell has several states in r²SCAN, and a calculation can end in one that is up to 0.1 eV per atom above the lowest.", "Beside the open 4f shell of trivalent Ce, Eu or Yb, the gap in r²SCAN usually opens at the 4f levels, and was 4 to 8 times too narrow in our tests on five oxides.", "r²SCAN can choose the wrong magnetic order, or give one to a crystal that really has none."], "caution": "The crystal's structure or ground state is in some doubt; see the notes after the results.", "structure": {"cell": {"a": 10.053, "c": 6.337}, "sites": [["Ce", "6c", 0.1499, 0.3733, 0], ["Fe", "2a", 0, 0, 0.3177], ["In", "2b", "1/3", "2/3", 0.4296], ["S", "2b", "1/3", "2/3", 0.8092], ["S", "6c", 0.081, 0.5671, 0.2602], ["S", "6c", 0.0962, 0.2287, 0.5794]], "relaxed_in": "r²SCAN", "starting_structure": "a measured one from the Crystallography Open Database"}, "values": {"spontaneous_polarisation_μC_per_cm2": null, "switching_barrier_upper_bound_meV_per_atom": null, "polar_well_depth_upper_bound_meV_per_atom": null, "ideal_switching_field_upper_bound_MV_per_cm": null}, "ground_state": {"method": "r²SCAN", "program": "dft", "energy_above_hull_meV_per_atom": 20, "magnetic_order": "ferrimagnetic", "kind_of_order_is_decided_in_this_method": false}, "notes_on_the_results": {"notes": ["No polarisation is given. It would be the change from a non-polar structure that lies halfway between the crystal and a copy with its whole polarisation reversed. No such structure was found in the crystal's own cell that the atoms could reach by moving directly, without colliding. A non-polar structure that leads to no such copy may still lie nearby. Each atom is taken straight to a nearby place of its kind in the reversed copy, so routes on which a group turns far, and most on which layers slide, aren't tried. Nor are those in which spins turn over, or electrons hop between atoms.", "The remaining notes are on the crystal's structure and ground state.", "The magnetic order is undecided, since the runs disagree on how the lowest states rank.", "In its magnetic order, a distortion strains the crystal by up to 0.4% and shifts atoms by up to 0.04 Å, which is averaged out in the structure that is given."]}}